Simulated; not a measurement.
{"formula": "Y2NiPdC", "space_group": "P4/mmm", "property": "orbital make-up of the electronic states", "method": {"name": "r²SCAN, with Löwdin's projections of the states", "program": "our DFT code", "known_error": "In our tests on 61 crystals, our DFT code and VASP agreed within 0.05 eV on a centre and 1 point on a share nine times in ten, but another choice of orbitals often changes a share by 10 to 60% of itself, and typically moves a centre by 0.1 eV, or by 0.3 for an early metal's d and 0.7 for a metal's p."}, "notes": ["Our DFT code projects the states on free atoms' orbitals, made orthogonal by Löwdin's method, and our own script averages over energy, so counts and shares are approximate.", "A shell's centre is the mean energy of the middle 80% of its filled states, over all its element's atoms, and its marks are the means around their 10% and 90% points. Its count includes its share of the bonds, so a formally empty shell has one too.", "Energies are from the Fermi level, and states are counted down to −12 eV, or −17 for Y 4d and C 2p. A shell may have gaps between its marks, so its centre is a mean and needn't be a level. Weight in a distant band can pull a mark far out, and the centre too.", "Densities of states are of both spins, and are converged to about 5%, except beside narrow peaks and in dips. Those at the Fermi level are averaged over about 0.1 eV, so beside a steep edge they take in its tail.", "The rest of the states lies in shells that aren't named, such as most elements' outer s, or in no orbital, as between the atoms. Most metals' empty p shells aren't projected on, so their neighbours' counts and shares take in part of that weight.", "The d shell of Y is wide enough to take in part of the neighbours' states, so its weight in the filled states and at the Fermi level can be too high."], "values": {"filled_shells": {"Y 4d": {"electrons_per_atom": 2.0, "centre_eV": -2.54, "lower_mark_eV": -6.3, "upper_mark_eV": -0.4}, "Ni 3d": {"electrons_per_atom": 8.7, "centre_eV": -2.51, "lower_mark_eV": -4.4, "upper_mark_eV": -1.1}, "Pd 4d": {"electrons_per_atom": 9.4, "centre_eV": -3.08, "lower_mark_eV": -3.6, "upper_mark_eV": -2.1}, "C 2p": {"electrons_per_atom": 3.5, "centre_eV": -3.41, "lower_mark_eV": -5.4, "upper_mark_eV": -1.0}}, "states_at_the_fermi_level_per_eV_per_atom": 0.45, "mean_states_per_eV_per_atom_in_ranges_from_the_fermi_level": {"−1.5 to 0 eV": 0.54, "−0.3 to 0 eV": 0.49, "0 to 0.3 eV": 0.34, "0 to 1.5 eV": 0.65}, "shares_at_the_fermi_level_percent": {"Y 4d": 40, "Ni 3d": 27, "C 2p": 12, "Pd 4d": 5, "the rest": 15}, "states_at_the_fermi_level_per_eV_per_atom_of_its_element": {"Y 4d": 0.45, "Ni 3d": 0.62, "Pd 4d": 0.12, "C 2p": 0.28}}, "structure": {"cell": {"a": 4.963, "c": 3.605}, "sites": [["Y", "2e", 0, 0.5, 0.5], ["Ni", "1a", 0, 0, 0], ["Pd", "1c", 0.5, 0.5, 0], ["C", "1b", 0, 0, 0.5]], "relaxed_in": "r²SCAN", "starting_structure": "a calculated one from the Alexandria database"}, "ground_state": {"method": "r²SCAN", "program": "our DFT code", "energy_above_hull_meV_per_atom": 46, "magnetic_order": "none"}, "notes_on_the_results": {"notes": ["Within 1.5 eV of the Fermi level the density of states, per eV and atom and averaged over about 0.1 eV, is highest (0.95) at +0.80 eV. Within 1.5 eV of the Fermi level it is lowest (0.32) at +0.15 eV."]}, "run_times": {"this_property": ["Our DFT code, r²SCAN single point with density of states (5 atoms, 490 k-points, 3,042-point k-mesh for the density of states): 23 s on 4 vCPUs (AMD EPYC)."]}}